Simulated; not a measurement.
{"formula": "FrBa2Co2F9", "space_group": "R3m", "property": "magnetic ground state among collinear orders", "method": {"name": "r²SCAN+U (U = 2.3 eV on Co)", "program": "dft", "known_error": "On oxides and halides with a U in our tests, it told rightly whether a magnet has a net moment or is an antiferromagnet in 158 of 184, missed measured ordered moments by 0.3 μB on average, and gave an order to 10 of 11 that really have none."}, "notes": ["The moments are spins alone, and a site's is that within a sphere whose radius is about 0.4 of its atom's shortest bond.", "A label such as Co1 counts that element's sites, in the structure's order.", "The values with spin–orbit coupling rest on a further run, with no atom moved and the spins started along c. All the others leave it out.", "Nearly all the compounds of Fr from which the hull is built are copies of like elements' compounds, so a missing competing phase is likelier than usual.", "In our tests on five chlorides and bromides, the gap in r²SCAN with a U was up to 1.5 eV too narrow. We have tested no fluoride, whose gap may be several eV too narrow."], "caution": "Some of these results are doubtful; see the notes after them.", "values": {"magnetic_order": "ferrimagnetic", "kind_of_order_is_decided_in_this_method": false, "net_moment_μB_per_formula_unit": 0.0, "site_moments_μB": {"Co1": 2.61, "Co2": -2.6, "F2": 0.03, "F3": -0.04}, "with_spin_orbit": {"sizes_of_spin_moments_μB": {"Co": 2.61}}, "without_it_on_the_same_k_points": {"sizes_of_spin_moments_μB": {"Co": 2.61}}, "list_of_orders": [{"order": "the ground state's order (spins opposed in all of the Co1–Co2 pairs at 4.24 Å and all at 4.59 Å)", "energy_meV_per_magnetic_atom": -15.9}, {"order": "spins opposed in all of the Co1–Co2 pairs at 4.24 Å and none at 4.59 Å", "energy_meV_per_magnetic_atom": -15.9}, {"order": "spins opposed in 2/3 of the Co1–Co2 pairs at 4.24 Å and none at 4.59 Å", "energy_meV_per_magnetic_atom": -11.0}, {"order": "spins opposed in 2/3 of the Co1–Co2 pairs at 4.24 Å and all at 4.59 Å", "energy_meV_per_magnetic_atom": -10.9}, {"order": "parallel spins", "energy_meV_per_magnetic_atom": 0}]}, "structure": {"cell": {"a": 5.967, "c": 21.162}, "sites": [["Fr", "3a", 0, 0, 0], ["Ba", "3a", 0, 0, 0.2155], ["Ba", "3a", 0, 0, 0.4237], ["Co", "3a", 0, 0, 0.6092], ["Co", "3a", 0, 0, 0.8259], ["F", "9b", 0.1572, 0.8428, 0.544], ["F", "9b", 0.1611, 0.8389, 0.3187], ["F", "9b", 0.1686, 0.8314, 0.7813]], "relaxed_in": "r²SCAN+U (U = 2.3 eV on Co)", "starting_structure": "a guess, made by putting other elements into another crystal's structure, with its cell estimated from like compounds, by learned potentials and a fit to DFT's volumes"}, "ground_state": {"method": "r²SCAN+U", "program": "dft", "energy_above_hull_meV_per_atom": 24}, "notes_on_the_results": {"notes": ["By their coarse meshes of k-points, the list's energies can be several meV off.", "The magnetic order is undecided, since a last start reached a state below the one that is given, and no other orders were tried there. Its opposed Co moments are equal, as in an antiferromagnet, and it counts as ferrimagnetic only because no symmetry relates their sites. Spins are opposed in all of the Co1–Co2 pairs at 4.24 Å and in all at 4.59 Å. The pairs that F bridges at over 140° are Co–F–Co at 4.24 Å (171°), all opposed.", "This is the lowest state, but for one that is told of below, found from 11 collinear starts. The list's distances and energies, per Co, are from rougher runs with fewer k-points, on the structure relaxed from parallel spins. With the full k-points, and relaxed only where that promised a gain, this state lies 15.9 meV per Co below parallel spins. Relaxing this order promised next to no gain, so its structure is the one to which the parallel start relaxed. The list leaves out further states, from −5.7 up.", "Relaxed from bonds that are long and short in turn from ion to ion, which the starting structure's symmetry forbids, the crystal reaches a state with opposed spins that lies 14.7 meV per Co below the state that is given, with a gap of about 4.0 eV. That shifts atoms by up to 0.29 Å, and the gain includes any tilts or other moves that come with it. So it would distort, and the values are the undistorted crystal's.", "The electrons with a U may settle in several states, and this is the lowest that a search found in this cell. A run that starts from free atoms' orbitals, with high parallel spins, ends instead in a metal. Before DFT's relaxation, which may have begun from a structure that a learned potential had relaxed, that lies 75 meV per atom above the lowest state that a search of the orbitals finds."]}}